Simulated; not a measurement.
{"formula": "Sn3Se2S2", "space_group": "C2/m", "property": "lattice thermal conductivity", "of": {"temperature_K": 300}, "method": {"name": "the phonons' Boltzmann equation with three-phonon, four-phonon and isotope scattering, and wave-like tunnelling between branches, on forces from r²SCAN+rVV10", "program": "The DFT code, phono3py 4.13 and FourPhonon 1.3, with our own scripts for the force constants", "known_error": "In our test of r²SCAN+rVV10 near 300 K on 14 crystals of layers or chains, and none of molecules, it was typically a factor of 1.4 from the measured value, and mostly too high."}, "notes": ["Se and S are ordered here on sites with like surroundings, over which a real sample may mix them at random. The conductivity is the ordered model's. Scattering by disorder is left out, so the disordered alloy's may be several times lower, above all where it mixes unlike masses.", "The conductivity is a mean over directions, for the perfect lattice as it is at 0 K, whether or not that survives to this temperature.", "The force constants were fitted to the forces in 206 randomly displaced supercells, with Born charges found by perturbation theory with r²SCAN.", "Across weak bonds the value is the least sure: in three layered crystals, other random supercells moved it by 11 to 24%, and the ratio of the best direction to the worst by up to 37%.", "The strongest bonds set the cubic forces' share, which says little of a loosely held atom.", "The carriers' medians are weighted by the heat that each mode carries, and that of the free path needn't be the product of the other two. These medians follow whichever modes still carry the heat, so more scattering can raise them.", "The carriers' speed along a direction is only its part that way, and the figures that name no direction are of the mean.", "Branches are counted from the lowest at each wavevector.", "The phonons' mesh has 1,710 wavevectors, and a listed mode's share of the heat is that of all its equivalent wavevectors together. The modes nearest Γ also stand for the longer waves that the mesh misses, so their shares, and those of the lowest frequencies, depend on the mesh.", "Tunnelling between branches is in the conductivity, and is left out of the shares of the heat and of the medians.", "An element's sites are numbered in the order in which the structure lists them.", "Wavevectors q are in the reciprocal axes of the conventional cell.", "The values leave out spin–orbit coupling."], "caution": "Some of these results are doubtful; see the notes after them.", "structure": {"cell": {"a": 12.36, "b": 3.861, "c": 9.126, "beta": 116.39}, "sites": [["Sn", "2a", 0, 0, 0], ["Sn", "4i", 0.206, 0, 0.7266], ["Se", "4i", 0.1508, 0, 0.3156], ["S", "4i", 0.3713, 0, 0.0372]], "relaxed_in": "r²SCAN+rVV10", "starting_structure": "a calculated one from the Alexandria database"}, "values": {"conductivity_W_per_m_K": 2.2, "conductivity_by_axis_W_per_m_K": {"a": 1.4, "b": 4.3, "c": 1.0}, "principal_conductivities_W_per_m_K": [0.8, 1.4, 4.3], "isotopically_pure_conductivity_W_per_m_K": 2.2, "conductivity_in_100_nm_grains_W_per_m_K": 1.6, "conductivity_by_axis_within_one_100_nm_grain_W_per_m_K": {"a": 0.98, "b": 3.4, "c": 0.77}, "frequency_below_which_heat_is_carried_in_100_nm_grains_cm-1": {"50%": 45, "90%": 145}, "percent_of_heat_by_the_lowest_three_branches_in_100_nm_grains": 55, "lattice_thermal_diffusivity_mm2_per_s": 1.5, "isochoric_heat_capacity_MJ_per_m3_K": 1.41, "heat_carriers": {"median_free_path_nm": 17, "median_speed_km_per_s": 1.6, "median_lifetime_ps": 11, "percent_of_heat_capacity_that_carries_half_the_heat": 2.7}, "heat_carriers_along_the_best_direction": {"median_speed_km_per_s": 1.4, "median_lifetime_ps": 9.3, "percent_of_heat_capacity_that_carries_half_the_heat": 3.0}, "heat_carriers_along_the_worst_direction": {"median_speed_km_per_s": 0.85, "median_lifetime_ps": 19, "percent_of_heat_capacity_that_carries_half_the_heat": 0.44}, "frequency_below_which_heat_is_carried_cm-1": {"50%": 36, "90%": 130}, "percent_of_heat_by_frequency_cm-1": {"0 to 20": 27, "20 to 40": 28, "40 to 60": 17, "60 to 80": 10, "80 to 100": 4, "100 to 120": 4, "120 to 140": 3, "140 to 160": 3, "160 to 180": 2, "over 180": 4}, "percent_of_heat_by_branch": {"1": 19, "2": 23, "3": 22, "4": 6, "5": 6, "6": 4, "7 to 21": 20}, "modes_that_carry_the_most_heat": [{"branch": 3, "at": "q = (0, 1/19, 1/9)", "equivalent_wavevectors": 4, "frequency_cm-1": 18, "speed_km_per_s": 3.2, "lifetime_ps": 64, "percent_of_heat": 2.5}, {"branch": 3, "at": "q = (0, 1/19, 0)", "equivalent_wavevectors": 2, "frequency_cm-1": 17, "speed_km_per_s": 3.7, "lifetime_ps": 66, "percent_of_heat": 1.9}, {"branch": 3, "at": "q = (1/5, 0, 0)", "equivalent_wavevectors": 2, "frequency_cm-1": 15, "speed_km_per_s": 2.4, "lifetime_ps": 92, "percent_of_heat": 1.3}, {"branch": 3, "at": "q = (1/5, 1/19, 0)", "equivalent_wavevectors": 4, "frequency_cm-1": 23, "speed_km_per_s": 3.1, "lifetime_ps": 28, "percent_of_heat": 1.1}, {"branch": 3, "at": "q = (1/5, 1/19, −1/9)", "equivalent_wavevectors": 4, "frequency_cm-1": 23, "speed_km_per_s": 3.2, "lifetime_ps": 25, "percent_of_heat": 1.1}, {"branch": 3, "at": "q = (1/5, 0, −1/9)", "equivalent_wavevectors": 2, "frequency_cm-1": 14, "speed_km_per_s": 2.4, "lifetime_ps": 54, "percent_of_heat": 0.9}, {"branch": 2, "at": "q = (1/5, 1/19, 0)", "equivalent_wavevectors": 4, "frequency_cm-1": 12, "speed_km_per_s": 1.6, "lifetime_ps": 81, "percent_of_heat": 0.8}, {"branch": 2, "at": "q = (0, 1/19, 0)", "equivalent_wavevectors": 2, "frequency_cm-1": 9, "speed_km_per_s": 2.0, "lifetime_ps": 96, "percent_of_heat": 0.8}], "heat_capacity_weighted_anharmonic_linewidth_percent_of_frequency": 2.0, "cubic_forces_at_classical_thermal_displacements_percent_of_harmonic": 18, "four_phonon_percent_of_heat_carrying_phonons_scattering": 15, "tunnelling_percent_of_conductivity": 4}, "ground_state": {"method": "r²SCAN+rVV10", "program": "dft", "energy_above_hull_meV_per_atom": 44, "magnetic_order": "none"}, "notes_on_the_results": {"notes": ["The direction of the lowest principal value lies 12° from the normal to a and b.", "The conductivity would be 21% higher without four-phonon scattering, and 6% lower in the relaxation-time approximation.", "Our own correction for the longest sound waves, which phono3py's mesh samples poorly, gives 7% of the conductivity.", "The grains' walls are taken to scatter every phonon. The conductivity in grains includes 0.09 W/(m K) of tunnelling, which was calculated again with the walls' scattering added to the modes' widths. The values by axis within one grain include tunnelling.", "Tunnelling isn't calculated again for the mean values without four-phonon scattering and with one isotope of each element, but is held at 0.09 W/(m K).", "By the fitted force constants, the lowest optical mode at Γ is 49 cm⁻¹, moving the atoms mostly along b, with 71% of its kinetic energy on Sn (71% on Sn2) and 29% on Se; and the lowest mode of the waves that double the cell, at q = (0, 0, 1/2), is 8 cm⁻¹, moving the atoms mostly along b, with 61% of its kinetic energy on Sn (43% on Sn2 and 18% on Sn1), 29% on Se and 10% on S. Under 40 cm⁻¹ the fit can be off by tens of cm⁻¹, and can hide a weak instability. A mode can be low because its atoms are heavy, so these shares needn't show which atom is held most loosely.", "In its harmonic spectrum, by frozen waves, a mode at Γ or on the zone's boundary is too soft, beside the calculation's noise, to be sure of its frequency or that it's real.", "The remaining notes are on the crystal's structure and ground state.", "The crystal's relaxation began in space group P-1 with 7 atoms in the primitive cell, and ended within 0.03 Å of the higher symmetry of space group C2/m.", "At its size, the gap in r²SCAN+rVV10 is typically 20 to 40% too narrow, by our tests, and can be under half the real one."]}, "run_times": {"this_property": ["Drawing of randomly displaced supercells: 1 s on 4 vCPUs (AMD EPYC).", "r²SCAN+rVV10 single point, 116 runs: from 6 s (28 atoms, 10 k-points) to 21 s (35 atoms, 24 k-points) on 16 vCPUs, summing to 20 min.", "r²SCAN+rVV10 single point, 94 runs: from 10 s (21 atoms, 2×2×2 k-mesh) to 30 s (28 atoms, 2×2×2 k-mesh) on 4 vCPUs (AMD EPYC), summing to 30 min.", "r²SCAN DFPT permittivity and Born charges with their ground state (7 atoms, 120 k-points, further k-points of its own for the field's response): 1.7 min on 16 vCPUs (AMD EPYC).", "phono3py and FourPhonon, phonon Boltzmann transport with three-phonon scattering and randomly sampled four-phonon processes, after a fit of force constants to given forces (7 atoms, 1,710 three-phonon q-points): 8.0 min on 16 vCPUs (AMD EPYC).", "Together these used 10 vCPU-hours."]}}